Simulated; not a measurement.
{"material": "amorphous As₃₁Sb₁₄Te₅₅", "family": "chalcogenide glasses", "design": {"Ge": 0, "As": 31, "Sb": 14, "Si": 0, "Ga": 0, "chalcogens": {"Te": 100}}, "nominal_atomic_percent": {"As": 31, "Sb": 14, "Te": 55.0}, "method": "One small cell of this glass, which a learned potential quenched from the melt. r²SCAN-D3 in the DFT code relaxed the atoms without spin, in a cell whose volume the potential had set, and HSE06 was run on the result. A gap lies between a cell's highest filled and lowest empty levels at Γ. The gap without tail states leaves about four orbitals per hundred atoms out of each band. The formation energy is from the elements' crystals, with no correction. The quench is many orders of magnitude faster than any real melt's, and the glass has no hydrogen or pores, so a deposited film may be denser or lighter. This composition may crystallise or unmix when it is really melted. In tests r²SCAN-D3 lowered the potential's resting cells by 20 to 75 meV/atom, so the potential's structures are approximate. No glass with Sb and without Ge was compared with measurements. In such selenides this potential has given Sb four Se at 2.72 Å, where measured Ge–Ga–Sb–Se glasses have three at 2.58 Å, so this network may be its artefact.", "check_against_measurements": "None of these values has been checked against measurements.", "atoms_in_the_cell": {"As": 25, "Sb": 11, "Te": 44}, "shows_crystalline_order": false, "formation_energy_ev_per_atom": 0.07, "r2scan_gap_ev": 0.533, "r2scan_gap_without_tail_states_ev": 0.996, "hse06_gap_ev": 0.844, "hse06_gap_without_tail_states_ev": 1.31, "relaxation": {"converged": true, "steps": 12, "energy_change_ev": -2.149, "largest_force_left_ev_per_angstrom": 0.034}, "structure_from_the_learned_potential": {"cubic_cell_side_angstrom": 13.748, "positions_angstrom": {"As": [[3.835, 9.932, 6.905], [2.747, 9.161, 12.214], [7.525, 8.905, 9.66], [7.957, 1.145, 2.242], [2.237, 9.624, 5.054], [8.355, 2.27, 5.765], [5.235, 7.808, 9.729], [8.083, 0.135, 4.529], [0.427, 4.554, 10.69], [4.009, 9.906, 10.209], [7.619, 8.615, 2.412], [2.1, 9.644, 8.627], [10.081, 8.206, 2.012], [13.478, 4.423, 8.279], [1.922, 10.88, 1.786], [7.153, 6.586, 3.844], [1.814, 7.21, 5.476], [7.221, 12.444, 10.464], [13.201, 9.372, 0.128], [3.006, 6.748, 12.865], [8.073, 4.836, 2.348], [0.361, 9.741, 11.591], [9.897, 3.546, 8.689], [1.399, 4.603, 2.898], [13.623, 11.788, 0.613]], "Sb": [[5.078, 0.753, 13.254], [9.978, 3.444, 3.804], [10.512, 12.584, 0.159], [5.508, 11.796, 3.611], [5.547, 1.757, 8.406], [13.217, 0.748, 2.521], [7.67, 5.161, 8.455], [5.604, 4.464, 0.954], [12.397, 1.552, 11.218], [2.597, 0.795, 5.277], [11.006, 6.993, 9.246]], "Te": [[7.12, 10.236, 11.907], [2.191, 4.34, 7.257], [2.809, 13.239, 2.604], [4.193, 9.196, 3.415], [13.599, 2.955, 4.344], [0.782, 12.367, 11.95], [4.716, 13.326, 10.536], [7.324, 2.332, 12.441], [10.729, 13.592, 4.695], [5.616, 6.955, 13.103], [10.356, 3.595, 11.279], [3.386, 2.882, 12.403], [5.804, 3.787, 10.511], [11.081, 1.619, 0.851], [11.034, 5.45, 5.479], [7.679, 12.652, 0.805], [12.723, 6.559, 11.555], [0.618, 12.632, 5.853], [11.006, 11.355, 3.098], [1.18, 1.886, 0.324], [13.611, 7.714, 7.246], [7.118, 11.25, 8.127], [6.081, 3.587, 6.076], [12.219, 9.469, 5.412], [10.585, 9.347, 13.343], [8.801, 1.178, 8.294], [0.311, 6.962, 3.346], [11.052, 9.795, 9.772], [8.633, 6.569, 10.903], [9.102, 7.099, 6.609], [10.464, 13.242, 11.039], [0.205, 4.46, 0.572], [2.618, 1.881, 8.448], [4.658, 5.859, 3.243], [4.85, 13.029, 6.18], [1.185, 12.142, 8.548], [10.829, 10.973, 7.279], [7.738, 10.139, 4.564], [3.911, 10.892, 0.068], [2.633, 5.993, 10.357], [5.419, 1.825, 2.533], [12.873, 1.827, 8.376], [4.898, 7.52, 7.147], [9.88, 5.862, 0.808]]}}, "structure_relaxed_by_dft": {"cubic_cell_side_angstrom": 13.748, "positions_angstrom": {"As": [[4.055, 9.666, 6.891], [2.623, 9.222, 12.136], [7.546, 8.827, 9.885], [7.912, 1.227, 2.22], [2.41, 9.52, 5.074], [8.512, 2.243, 5.739], [5.308, 7.7, 9.948], [7.972, 0.185, 4.479], [0.501, 4.72, 10.863], [4.171, 9.888, 10.281], [7.568, 8.659, 2.463], [2.325, 9.484, 8.624], [10.034, 8.112, 2.219], [0.008, 4.545, 8.389], [1.62, 11.01, 1.758], [6.886, 6.713, 3.914], [1.679, 7.195, 5.441], [7.304, 12.529, 10.599], [13.182, 9.539, 0.042], [2.893, 6.885, 12.909], [8.005, 4.765, 2.788], [0.195, 9.709, 11.4], [10.06, 3.517, 8.584], [1.202, 4.633, 2.846], [13.496, 12.004, 0.392]], "Sb": [[4.965, 0.895, 13.267], [10.061, 3.589, 3.958], [10.449, 12.666, 0.125], [5.545, 11.689, 3.616], [5.743, 1.487, 8.319], [13.147, 0.801, 2.719], [7.744, 5.109, 8.377], [5.689, 4.453, 0.757], [12.508, 1.663, 11.171], [2.593, 0.688, 5.224], [11.001, 6.961, 9.307]], "Te": [[7.193, 10.281, 12.045], [2.476, 4.271, 7.454], [2.883, 13.242, 2.436], [4.239, 9.137, 3.244], [13.555, 2.958, 4.542], [0.546, 12.407, 11.665], [4.749, 13.276, 10.488], [7.343, 2.104, 12.247], [10.582, 13.4, 4.618], [5.464, 7.124, 13.11], [10.405, 3.619, 11.151], [3.564, 3.367, 12.947], [5.958, 3.557, 10.339], [11.113, 1.591, 0.85], [11.31, 5.423, 5.591], [7.617, 12.763, 0.746], [12.76, 6.748, 11.673], [0.472, 12.586, 5.772], [10.82, 11.429, 2.734], [1.358, 1.862, 0.961], [13.571, 8.113, 7.138], [7.224, 11.399, 8.249], [6.283, 3.531, 6.054], [12.08, 9.561, 5.359], [10.511, 9.279, 13.548], [9.266, 0.946, 8.245], [0.331, 7.069, 3.223], [11.068, 9.807, 9.657], [8.654, 6.598, 10.94], [9.257, 7.023, 6.554], [10.586, 13.444, 10.547], [13.683, 4.309, 0.626], [2.787, 1.602, 8.235], [4.528, 5.793, 3.01], [4.682, 12.779, 6.101], [1.239, 11.96, 8.371], [9.985, 10.704, 7.298], [7.708, 10.087, 4.689], [3.515, 11.094, 13.716], [2.748, 6.017, 10.377], [5.388, 1.867, 2.465], [13.097, 1.993, 8.35], [5.041, 7.229, 7.307], [9.541, 5.851, 0.991]]}}, "run_times": ["a learned potential's quench at 0.5 K/ps in LAMMPS, 4 melts to a run, 4 runs (400 atoms): 5,072 to 5,551 s each on 4 vCPUs (AMD EPYC).", "a learned potential's quench of 6 small cells in LAMMPS (80 atoms): 220 s on 4 vCPUs (AMD EPYC).", "r²SCAN-D3 relaxation, 6 runs (80 atoms): 167 to 404 s each on 16 vCPUs (AMD EPYC, Intel Xeon).", "r²SCAN-D3 single point, 6 runs (80 atoms): 10 to 20 s each on 16 vCPUs (AMD EPYC, Intel Xeon).", "HSE06 single point, 6 runs (80 atoms): 53 to 77 s each on 16 vCPUs (AMD EPYC, Intel Xeon)."]}